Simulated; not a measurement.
{"formula": "NiIrSn4", "space_group": "P4/mmm", "property": "optical response and colour of a metal", "method": {"name": "r²SCAN", "program": "dft", "known_error": "In our tests on 21 metals, its reflectance near 633 nm missed the measured one by 4 percentage points in the median, but by 19 to 28 in copper, TiN and AuAl₂, and in an earlier test by 38 in VN."}, "notes": ["The spectrum is that of independent particles, without local fields or spin–orbit coupling. The free electrons' damping isn't calculated, but taken as 0.1 eV. The transitions between bands are smeared by 0.1 eV, and their lifetimes, which would smooth peaks and dips, are left out.", "A reflectance is a flat surface's at normal incidence, and the colour is that of its mirror reflection in daylight. They and ε are means over polarisations. The film is free-standing and has that mean ε, and the sunlight is AM1.5G. The sphere is far smaller than the wavelength, and a value for a range is a mean over photon energy. The dip is the lowest clear local minimum from 390 to 750 nm, and its place is only rough.", "The lowest plasmon is taken as the first energy at which ε₁ rises through zero with an ε₂ under 2, or under 5 if that zero is sharp. The strongest peak of energy loss can lie far higher. Over 8 eV ε₁ often grazes zero, so the plasmon can be many eV wide, and another zero could have counted. Its energy hasn't been tested against measurement.", "The remaining notes are on the crystal's structure and ground state.", "r²SCAN puts grey tin, the reference for Sn, about 0.1 eV per atom too far below white tin, the metal (against the real difference in Mehl et al., arXiv:2010.07168). So a metal's formation energy can be about 0.1 eV too high for each Sn atom, as our fit to measured intermetallics also finds, with a wide scatter. That changes its energy above the hull only where elemental Sn is a competing phase."], "structure": {"cell": {"a": 4.459, "c": 6.257}, "sites": [["Ni", "1a", 0, 0, 0], ["Ir", "1d", 0.5, 0.5, 0.5], ["Sn", "4i", 0, 0.5, 0.2441]], "relaxed_in": "r²SCAN", "starting_structure": "a calculated one from the Alexandria database"}, "values": {"unscreened_plasma_energy_of_free_electrons_eV": 5.06, "least_unscreened_plasma_energy_over_polarisations_eV": 4.66, "polarisation_of_plasmon_and_onset": "across c", "lowest_plasmon_eV": 15.68, "interband_onset_eV": null, "reflectance_percent": {"450 nm": 55, "550 nm": 55, "633 nm": 52, "650 nm": 52}, "permittivity_at_633_nm": {"ε1": 2.0, "ε2": 20}, "dip_in_reflectance": {"wavelength_nm": 620, "reflectance_percent": 52}, "interband_ε2": {"0.5 eV": 44, "0.75 eV": 30, "1 eV": 25, "1.25 eV": 25, "1.5 eV": 20, "2 eV": 19, "3 eV": 11, "5 eV": 12}, "colour_CIELAB": {"L*": 79, "a*": -3, "b*": 0, "C*": 3}, "sunlight_absorbed_by_an_opaque_piece_percent": 42, "daylight_through_a_10_nm_film_percent": 21, "width_of_hyperbolic_range_eV": 0.0, "absorption_of_a_small_sphere_in_water_um2_per_um3": {"400 to 700 nm": 15, "700 to 1350 nm": 6.0}, "mean_interband_ε2_from_800_to_2500_nm": 28}, "ground_state": {"method": "r²SCAN", "program": "dft", "energy_above_hull_meV_per_atom": 1, "magnetic_order": "none"}, "notes_on_the_results": {"notes": ["The free electrons' plasma energy is 5.06 eV (5.2 across c and 4.7 along c). The plasmon is given for light polarised across c, where the crystal conducts best. That polarisation's ε₁ first rises through zero at 1.44 eV, but with an ε₂ of 22 that is too damped to count as a plasmon. The lowest zero that is sharp, or has little loss, is the plasmon at 15.68 eV.", "Up to 8 eV, the mean ε₂ of the transitions between bands has a local peak of 17 at 4.4 eV. For light polarised across c, the ε₂ of the transitions between bands is already over 1 at 0.3 eV, the lowest energy that is looked at, so no onset is given. A clear window, in which it stays under 1 just above the plasmon, is looked for only where the plasmon lies under 5 eV.", "At 633 nm, depending on the polarisation, it reflects 55% across c and 45% along c, a contrast of 10 points.", "The absorption of a small sphere of it in water has no strong, clear peak between 0.5 and 5 eV, but rises to 44 μm² per μm³ by 5 eV. The sphere's plasmon needs ε₁ near −3.5 and a small ε₂.", "From 1.45 eV to 1.66 eV, ε₁ is negative for one polarisation and positive for another, and that is the widest of several such stretches. But to count as hyperbolic it has to be larger in size than ε₂ in both, and no such range is 0.05 eV wide. Within that stretch it comes nearest at 1.58 eV, where ε is 2.6 + 22i across c and −1.9 + 17i along c."]}, "run_times": {"this_property": ["r²SCAN single point with independent-particle optics (6 atoms, 490 k-points, 245-point k-mesh for the optics, 94 bands, k·p interpolation between the k-points): 48 s on 4 vCPUs (AMD EPYC)."]}}